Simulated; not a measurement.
{"formula": "Gd4Al4O11", "space_group": "Pm", "property": "surface energy and band edges", "of": {"face": "(0 0 1)", "terminations": ["2 O, with Gd at 0.95 Å and Al2O at 1.11 Å beneath it as cut", "2 O, with Gd at 0.94 Å, Al2O at 1.11 Å and O at 1.23 Å beneath it as cut"]}, "method": {"name": "r²SCAN on a slab, with HSE06 for the band edges that are marked so", "program": "dft", "known_error": "Magnets with a gap are untested, and on ten faces of other crystals ionisation energies were on average 0.8 eV too low in r²SCAN and 0.4 eV off in HSE06, and up to 1.7 and 1.1 too low."}, "notes": ["The slab was started in the crystal's magnetic order, and no other was tried at the face.", "The band edges are the crystal's own, and leave out the face's states in the gap, which either side may hold.", "The moments are sizes, for each element's outermost atoms, however deep those lie. Each is within a sphere whose radius is about 0.4 of its atom's shortest bond, so a change in that bond at the face changes the value by that alone.", "The cut breaks 18.0 Gd–O (2.41 to 2.96 Å) and 10.3 Al–O (1.90 to 1.91 Å) bonds per nm², for the two new faces together.", "The slab's two sides differ, so its energy and stress are their means, and any pair of numbers is in the order of the terminations.", "The slab's atoms weren't shaken in DFT, so any distortion that orders the orbitals at the face may have been missed. In our tests with a U on six faces whose ions have a choice of orbitals, shaking lowered two surface energies, by 12 and 23%.", "The slab is bare and stoichiometric. A learned potential (PET-OMat, with Tb for Gd) chose its cut and starting positions, from which r²SCAN relaxed it, with its middle held. A reconstruction may have been missed.", "The remaining notes are on the crystal's structure and ground state.", "The gap in r²SCAN is typically 20 to 30% too narrow, by our tests.", "r²SCAN can choose the wrong magnetic order, or give one to a crystal that really has none."], "caution": "Some of these results are doubtful; see the notes after them.", "values": {"mean_surface_energy_J_per_m2": 1.53, "ionisation_energy_eV": [3.88, 3.63], "electron_affinity_eV": [2.63, 2.38], "ionisation_energy_hse06_eV": [3.97, 3.79], "electron_affinity_hse06_eV": [1.56, 1.38], "empty_surface_states_below_conduction_bottom_eV": 0.6, "mean_tensile_surface_stress_averaged_over_directions_N_per_m": 1.7, "outer_atoms_move_out_from_slab_middle_A": [{"O": -0.19}, {"O": -0.2}], "moment_within_spheres_of_topmost_atoms_μB": [{"Gd": 6.84}, {"Gd": 6.83}], "their_moment_within_spheres_in_the_crystal_μB": [{"Gd": 6.88}, {"Gd": 6.86}]}, "structure": {"cell": {"a": 5.243, "b": 7.415, "c": 5.298, "beta": 90.17}, "sites": [["Gd", "1a", 0, 0, 0], ["Gd", "1a", 0.4848, 0, 0.5013], ["Gd", "1b", 0.4994, 0.5, 0.5746], ["Gd", "1b", 0.9855, 0.5, 0.0781], ["Al", "2c", 0.4931, 0.2511, 0.0383], ["Al", "2c", 0.9919, 0.2515, 0.5392], ["O", "1a", 0.5633, 0, 0.0547], ["O", "1a", 0.9211, 0, 0.5516], ["O", "1b", 0.422, 0.5, 0.0233], ["O", "2c", 0.2094, 0.2144, 0.2553], ["O", "2c", 0.2766, 0.2126, 0.7536], ["O", "2c", 0.7098, 0.2891, 0.3228], ["O", "2c", 0.7767, 0.2862, 0.823]], "relaxed_in": "r²SCAN", "starting_structure": "a calculated one from the Open Quantum Materials Database", "slab": {"atoms": 57, "thickness_A": 15.9, "surface_cell": {"a": 5.24, "b": 7.42, "gamma": 90.0}}}, "ground_state": {"method": "r²SCAN", "program": "dft", "energy_above_hull_meV_per_atom": 75, "magnetic_order": "ferrimagnetic"}, "notes_on_the_results": {"notes": ["Another cut of this face, which the learned potential puts about as low or lower, wasn't calculated to the end or failed a check.", "The remaining notes are on the crystal's structure and ground state.", "Its opposed Gd moments are equal, as in an antiferromagnet, and it counts as ferrimagnetic only because no symmetry relates their sites."]}, "run_times": {"this_property": ["The learned potential PET-OMat, first guess at the structure, which DFT may not use (19 atoms): 12 s on 4 vCPUs (AMD EPYC).", "The learned potential PET-OMat, screening and relaxations of candidate slabs, 4 runs (at most 96 atoms): from 93 s (1 face) to 4.5 min (13 faces) on 16 vCPUs, summing to 10 min.", "r²SCAN single point, 18 runs (spin-polarised): from 19 s (38 atoms, 30 k-points) to 15 min (114 atoms, 48 k-points, cell with vacuum) on 16 vCPUs (AMD EPYC), summing to 42 min.", "r²SCAN single point, 2 runs (19 atoms, 60 k-points, spin-polarised): 31 to 34 s each on 4 vCPUs (AMD EPYC).", "r²SCAN relaxation in a fixed cell, 6 runs (spin-polarised, cell with vacuum): from 61 s (38 atoms, 12 k-points, 7 steps) to 5.0 min (114 atoms, 15 k-points, 5 steps) on 16 vCPUs (AMD EPYC), summing to 14 min.", "r²SCAN single point with band energies, 3 runs (bands at 22 k-points, spin-polarised, cell with vacuum): from 2.5 min (57 atoms, 24 k-points) to 9.6 min (114 atoms, 18 k-points) on 16 vCPUs (AMD EPYC), summing to 15 min.", "r²SCAN single point with band energies (19 atoms, 32 k-points, bands at 1 k-point, spin-polarised): 22 s on 4 vCPUs (AMD EPYC).", "HSE06 single point with band energies (19 atoms, 32 k-points, bands at 2 k-points, spin-polarised): 91 s on 16 vCPUs (Intel Xeon).", "HSE06 single point, 3 runs (spin-polarised, cell with vacuum): from 3.4 min (38 atoms, 12 k-points) to 12 min (76 atoms, 8 k-points) on 16 vCPUs (AMD EPYC), summing to 20 min.", "Together these used 27 vCPU-hours.", "These runs were for 4 cuts of its faces together."]}}